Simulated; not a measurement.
{"formula": "BaPtCl6", "space_group": "C2/c", "property": "point defect", "of": {"defect": "Ba vacancy"}, "method": {"name": "HSE06 supercell at one k-point, with the atoms held where r²SCAN+rVV10 left them after a search in PBEsol, and corrected for its size", "program": "VASP 6.6.1, with our DFT code for the band gap and the permittivities, and pydefect 0.10.1 for the correction", "known_error": "This sort of defect wasn't checked systematically, but donors' levels deeper than 0.1 eV were 0.3 eV from measured ones on average, and anion vacancies' 0.5 eV; it binds localised holes less deeply than our study in r²SCAN, by up to 2 eV in the widest gaps."}, "notes": ["Charges from +2 to −2 were calculated, in a supercell of 48 atoms whose images lie 9.6 Å apart. There, at one mean-value k-point, away from Γ, VASP relaxed 49 defect structures with PBEsol, and then, with r²SCAN+rVV10, the best at each charge that the defect held. A relaxation stops, often at its first step in the second functional, once it is predicted to gain under 4 meV more in the first or 8 meV in the second, and that gain is counted. One that runs out of steps may have up to 50 meV left. The size correction (after Kumagai and Oba) uses a static permittivity of 5.9 to 6.4 by axis.", "The remaining notes are on the crystal's structure and ground state.", "In our tests on compounds of Rh, Ir, Pd, Pt or Au with oxygen or a halogen, the gap in r²SCAN+rVV10 was typically 30 to 50% narrower than HSE06's, which may itself be too wide."], "caution": "Some of these results are doubtful; see the notes after them.", "values": {"stable_charges": null, "transition_levels": null}, "structure": {"cell": {"a": 9.588, "b": 8.689, "c": 10.304, "beta": 91.22}, "sites": [["Ba", "4e", 0, 0.5278, 0.25], ["Pt", "4c", 0.25, 0.25, 0], ["Cl", "8f", 0.0179, 0.1943, 0.9463], ["Cl", "8f", 0.1977, 0.4883, 0.5032], ["Cl", "8f", 0.2023, 0.2273, 0.2206]], "relaxed_in": "r²SCAN+rVV10", "starting_structure": "a guess, made by putting other elements into another crystal's structure, and relaxing or resizing it with learned potentials"}, "ground_state": {"method": "r²SCAN+rVV10", "program": "our DFT code", "energy_above_hull_meV_per_atom": 0, "magnetic_order": "none"}, "notes_on_the_results": {"notes": ["VASP then ran HSE06 on five of the defect's structures and on the perfect cell, with the atoms held. Those are the states that were stable in r²SCAN or might become so, and the hybrid hasn't tested any other charge. The valence-band top is the perfect cell's highest level, moved by r²SCAN's step from its k-point to the true top, and the gap of 3.1 eV is HSE06's by our DFT code. These values leave out spin–orbit coupling, which narrows the ground state's gap by 0.04 eV.", "Its levels in HSE06 aren't settled, since not every run finished soundly.", "Counting from the valence-band top, the study from r²SCAN+rVV10's energies, in the same gap, has (0/−1) unsettled at 1.06 eV; (−1/−2) at 1.71 eV. That study's energy at a charge of −1 isn't plain r²SCAN's, whose self-interaction tends to spread a carrier. The trapped hole's energy is taken from its orbital, as calculated in the same structure without that carrier.", "These further numbers aren't settled. By HSE06's own states, at 0, −1 and −2, (0/−1) lies 0.79 eV above the valence-band top, and (−1/−2) lies 1.16 eV above the valence-band top.", "The remaining notes are on the crystal's structure and ground state.", "An estimate puts this formula's other structure higher. It rests on a stored DFT result in our DFT code's r²SCAN+D3, shifted by a fit to the scale of our DFT code's r²SCAN+rVV10. Only the shift depends on a structure that a learned potential relaxed."]}, "run_times": {"this_property": ["Our DFT code, r²SCAN single point (16 atoms, 24 k-points): 9 s on 4 vCPUs (Intel Xeon).", "Our DFT code, r²SCAN single point (16 atoms, 96 k-points): 14 s on 16 vCPUs (Intel Xeon).", "Our DFT code, r²SCAN single point with band energies (16 atoms, 24 k-points, bands at 42 k-points): 14 s on 16 vCPUs (Intel Xeon).", "Our DFT code, r²SCAN single point with band energies, 2 runs (16 atoms): 16 s (24 k-points, bands at 5 k-points) and 18 s (48 k-points, bands at 4 k-points) on 4 vCPUs (Intel Xeon).", "Our DFT code, HSE06 single point with band energies (16 atoms, 30 k-points, bands at 1 k-point): 2.7 min on 16 vCPUs (Intel Xeon).", "Our DFT code, r²SCAN DFPT Γ-point phonons, permittivity and Born charges with their ground state (16 atoms, 36 k-points, further k-points of its own for the field's response): 1.7 min on 16 vCPUs (Intel Xeon).", "pydefect, finite-size charge corrections, 49 runs: 2 to 6 s each on 4 vCPUs (AMD EPYC), summing to 2.2 min.", "Its runs, timed or not, include those on the perfect crystal, and the semilocal search for the defect's structures."]}}